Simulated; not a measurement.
{"formula": "Cu2FeSnSe4", "space_group": "I-42m", "property": "phonon spectrum", "method": {"name": "harmonic phonons by finite displacements in r²SCAN", "program": "The DFT code for the forces and phonopy 4.13 for the interpolation, with our own scripts for the force constants and sums", "known_error": "In our tests of r²SCAN on magnetic insulators, mostly with a U, the highest optical frequency at Γ, without any longitudinal shift, was typically 1% from the measured one and at worst 35% (17 crystals), and the entropy, which lacks the spins' part, up to 22% too low (4)."}, "notes": ["The force constants are from frozen waves at 5 distinct wavevectors, on a superlattice that is at least 11 Å across.", "Its magnetic state has less symmetry than its space group, as has any distortion that comes with it, which can split modes, and where it makes two kinds of one named point, the softer is listed.", "The sums over the modes are given whether or not the crystal survives to each temperature, and leave out anharmonicity, thermal expansion and the spins' part.", "An instability between the calculated wavevectors could be missed, as could a weak one to a uniform strain.", "The Debye temperature is that of a Debye spectrum with the same mean frequency, and can lie far from the usual one, which rests on the sound waves.", "The dispersion's lines are in the reciprocal axes of the conventional cell, and run from Γ up to the wave that doubles the primitive cell. A point with * is interpolated, which is least sure for the lowest branches, and can make a real mode imaginary. The moments make some equivalent directions unlike. Each line is only one of those, and its indices don't say which. Without the LO–TO splitting, its longitudinal modes may be too low at ζ = 0, and any interpolated point is less sure.", "Wavevectors q are in the reciprocal axes of the conventional cell.", "The values leave out spin–orbit coupling.", "The remaining notes are on the crystal's structure and ground state.", "r²SCAN can choose the wrong magnetic order, or give one to a crystal that really has none."], "caution": "Some of these results are doubtful; see the notes after them.", "values": {"has_imaginary_modes": false, "highest_frequency_cm-1": 252, "optical_frequencies_at_gamma_cm-1": [64, 64, 68, 78, 84, 85, 143, 155, 155, 162, 170, 184, 184, 186, 194, 214, 214, 220, 222, 222, 239], "frequencies_at_zone_boundary_cm-1": {"q = (1/2, 1/2, 0)": [46, 47, 48, 50, 52, 61, 77, 79, 127, 130, 140, 147, 170, 184, 185, 186, 188, 189, 213, 213, 221, 222, 222, 241], "q = (1/2, 0, 1/2)": [48, 55, 61, 64, 71, 72, 84, 85, 108, 120, 142, 143, 166, 173, 183, 185, 192, 192, 212, 214, 216, 228, 229, 234], "q = (0, 0, 1)": [50, 50, 57, 57, 57, 63, 74, 74, 102, 108, 160, 160, 173, 182, 183, 183, 183, 186, 214, 216, 216, 219, 220, 252]}, "dispersion_cm-1": {"(ζ, 0, 0)": {"ζ = 0": [0, 0, 0, 64, 64, 68, 78, 84, 85, 143, 155, 155, 162, 170, 184, 184, 186, 194, 214, 214, 220, 222, 222, 239], "ζ = 1/4*": [31, 38, 54, 65, 65, 72, 72, 83, 88, 144, 145, 146, 168, 176, 178, 185, 187, 195, 213, 215, 217, 225, 225, 236], "ζ = 1/2*": [50, 56, 59, 61, 75, 76, 81, 83, 104, 128, 132, 148, 166, 173, 182, 186, 190, 194, 213, 215, 216, 227, 229, 234], "ζ = 3/4*": [52, 57, 58, 63, 65, 68, 74, 78, 109, 113, 144, 156, 168, 177, 183, 186, 187, 188, 214, 215, 218, 222, 224, 245], "ζ = 1": [50, 50, 57, 57, 57, 63, 74, 74, 102, 108, 160, 160, 173, 182, 183, 183, 183, 186, 214, 216, 216, 219, 220, 252]}, "(ζ, ζ, 0)": {"ζ = 0": [0, 0, 0, 64, 64, 68, 78, 84, 85, 143, 155, 155, 162, 170, 184, 184, 186, 194, 214, 214, 220, 222, 222, 239], "ζ = 1/8*": [19, 24, 43, 64, 67, 69, 73, 83, 87, 144, 149, 150, 168, 174, 181, 184, 186, 195, 214, 214, 219, 222, 224, 238], "ζ = 1/4*": [34, 47, 60, 60, 65, 74, 75, 78, 89, 143, 143, 146, 171, 178, 178, 185, 188, 193, 214, 214, 220, 222, 224, 238], "ζ = 3/8*": [43, 52, 55, 59, 59, 63, 66, 83, 110, 138, 140, 147, 169, 181, 184, 185, 189, 190, 214, 214, 220, 222, 222, 240], "ζ = 1/2": [46, 47, 48, 50, 52, 61, 77, 79, 127, 130, 140, 147, 170, 184, 185, 186, 188, 189, 213, 213, 221, 222, 222, 241]}, "(0, 0, ζ)": {"ζ = 0": [0, 0, 0, 64, 64, 68, 78, 84, 85, 143, 155, 155, 162, 170, 184, 184, 186, 194, 214, 214, 220, 222, 222, 239], "ζ = 1/4*": [16, 16, 29, 64, 64, 67, 76, 83, 83, 142, 156, 156, 165, 172, 184, 184, 184, 194, 214, 215, 220, 221, 222, 241], "ζ = 1/2*": [31, 31, 55, 63, 63, 63, 72, 79, 79, 135, 158, 158, 170, 175, 180, 184, 184, 192, 215, 215, 218, 221, 221, 245], "ζ = 3/4*": [43, 43, 59, 60, 60, 64, 75, 76, 84, 123, 159, 159, 173, 179, 181, 183, 183, 189, 215, 215, 216, 220, 221, 250], "ζ = 1": [50, 50, 57, 57, 57, 63, 74, 74, 102, 108, 160, 160, 173, 182, 183, 183, 183, 186, 214, 216, 216, 219, 220, 252]}}, "density_of_states": {"bin_width_cm-1": 20, "percent_of_modes": [0, 2, 12, 17, 5, 2, 6, 7, 9, 16, 12, 12, 1]}, "mean_frequency_cm-1": 144, "mean_frequency_by_element_cm-1": {"Cu": 118, "Fe": 172, "Sn": 134, "Se": 152}, "debye_temperature_of_the_mean_frequency_K": 276, "widest_gap_cm-1": 17, "branch_groups": [{"branches": 18, "range_cm-1": [0, 195], "kinetic_energy_percent": {"Se": 50, "Cu": 33}}, {"branches": 6, "range_cm-1": [212, 252], "kinetic_energy_percent": {"Se": 50, "Fe": 29, "Sn": 20}}], "zero_point_energy_meV_per_atom": 26.7, "vibrational_free_energy_meV_per_atom": {"50 K": 26, "100 K": 21, "200 K": -3, "298 K": -37, "600 K": -185, "1000 K": -442}, "vibrational_entropy_J_per_K_mol_atoms": {"50 K": 5.5, "100 K": 14.7, "200 K": 28.8, "298 K": 38.1, "600 K": 55.1, "1000 K": 67.7}, "isochoric_heat_capacity_J_per_K_mol_atoms": {"50 K": 9.2, "100 K": 17.3, "200 K": 22.5, "298 K": 23.8, "600 K": 24.6, "1000 K": 24.8}, "isochoric_specific_heat_at_298_K_J_per_g_K": 0.308, "mean_on_site_force_constant_N_per_m": {"Cu": 63, "Fe": 114, "Sn": 163, "Se": 126}, "rms_displacement_along_one_axis_at_298_K_Å": {"Cu": 0.132, "Fe": 0.109, "Sn": 0.102, "Se": 0.104}, "rms_displacement_along_one_axis_at_0_K_Å": {"Cu": 0.054, "Fe": 0.048, "Sn": 0.039, "Se": 0.043}, "rms_displacement_by_axis_at_298_K_Å": {"Cu": {"c": 0.137, "perpendicular to c": 0.13}, "Fe": {"c": 0.113, "perpendicular to c": 0.108}, "Sn": {"c": 0.104, "perpendicular to c": 0.101}, "Se": {"c": 0.101, "perpendicular to c": 0.106}}}, "structure": {"cell": {"a": 5.73, "c": 11.207}, "sites": [["Cu", "4d", 0, 0.5, 0.25], ["Fe", "2a", 0, 0, 0], ["Sn", "2b", 0, 0, 0.5], ["Se", "8i", 0.2381, 0.2381, 0.1334]], "relaxed_in": "r²SCAN", "starting_structure": "a calculated one from the Materials Project"}, "ground_state": {"method": "r²SCAN", "program": "dft", "energy_above_hull_meV_per_atom": 15, "magnetic_order": "antiferromagnetic"}, "notes_on_the_results": {"notes": ["No Born charges could be had, so the LO–TO splitting is left out near Γ, and the top of each band of modes may be too low. So may the highest frequency, and any gap between the bands may be too wide or not be real.", "The zone's boundary is listed only where a wave doubles the cell. The softest mode there has 45% of its kinetic energy on Se, 38% on Sn and 17% on Fe, and moves the atoms mostly perpendicular to c.", "The forces are those of its calculated antiferromagnetic order at 0 K.", "The remaining notes are on the crystal's structure and ground state.", "Without a U, the gap in r²SCAN of a compound with moments on an open d shell can be several times too narrow."]}, "run_times": {"this_property": ["r²SCAN single point, 63 runs (spin-polarised): from 2.1 min (16 atoms, 144 k-points) to 25 min (32 atoms, 72 k-points) on 16 vCPUs, summing to 12 h.", "PBEsol+U single point, 4 runs (16 atoms, spin-polarised): from 14 s (16 k-points, light settings) to 2.0 min (36 k-points) on 4 vCPUs, summing to 4.0 min.", "PBEsol+U single point (16 atoms, 288 k-points, spin-polarised): 1.9 min on 16 vCPUs (Intel Xeon).", "PBEsol+U search for the lowest filling of the orbitals, 2 runs (16 atoms, 8 k-points, spin-polarised, light settings): 18 s to 2.0 min each on 4 vCPUs (Intel Xeon).", "PBEsol+U relaxation (16 atoms, 128 k-points, spin-polarised, 5 steps): 2.6 min on 16 vCPUs (Intel Xeon).", "PBEsol+U single point with band energies, 2 runs (16 atoms, 288 k-points, spin-polarised): 93 s (bands at 4 k-points) and 2.8 min (bands at 108 k-points) on 16 vCPUs (Intel Xeon).", "phonopy, phonon spectrum and thermal properties from given force constants (8 atoms): 1 s on 4 vCPUs (Intel Xeon).", "phonopy, phonon density of states from given force constants (8 atoms): 2 s on 4 vCPUs (Intel Xeon).", "phonopy, phonon dispersion from given force constants (8 atoms): 1 s on 4 vCPUs (Intel Xeon).", "Together these used 193 vCPU-hours."]}}